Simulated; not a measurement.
{"formula": "NiPd6Cu5", "space_group": "Cmmm", "property": "orbital make-up of the electronic states", "method": {"name": "r²SCAN, with Löwdin's projections of the states", "program": "our DFT code", "known_error": "In our tests on 61 crystals, our DFT code and VASP agreed within 0.05 eV on a centre and 1 point on a share nine times in ten, but another choice of orbitals often changes a share by 10 to 60% of itself, and typically moves a centre by 0.1 eV, or by 0.3 for an early metal's d and 0.7 for a metal's p."}, "notes": ["Our DFT code projects the states on free atoms' orbitals, made orthogonal by Löwdin's method, and our own script averages over energy, so counts and shares are approximate.", "A shell's centre is the mean energy of the middle 80% of its filled states, over all its element's atoms, and its marks are the means around their 10% and 90% points. Its count includes its share of the bonds, so a formally empty shell has one too.", "Energies are from the Fermi level, and states are counted down to −12 eV. A shell may have gaps between its marks, so its centre is a mean and needn't be a level. Weight in a distant band can pull a mark far out, and the centre too.", "Densities of states are of both spins, and are converged to about 5%, except beside narrow peaks and in dips. Those at the Fermi level are averaged over about 0.1 eV, so beside a steep edge they take in its tail.", "The rest of the states lies in shells that aren't named, such as most elements' outer s, or in no orbital, as between the atoms. Most metals' empty p shells aren't projected on, so their neighbours' counts and shares take in part of that weight.", "The remaining notes are on the crystal's structure and ground state.", "r²SCAN can give a metal moments that are too large, or that the real one lacks, and can choose the wrong order."], "values": {"filled_shells": {"Ni 3d": {"electrons_per_atom": 8.5, "centre_eV": -2.52, "lower_mark_eV": -4.4, "upper_mark_eV": -0.8}, "Pd 4d": {"electrons_per_atom": 9.5, "centre_eV": -2.61, "lower_mark_eV": -4.6, "upper_mark_eV": -0.6}, "Cu 3d": {"electrons_per_atom": 9.8, "centre_eV": -2.04, "lower_mark_eV": -3.8, "upper_mark_eV": -0.8}}, "states_at_the_fermi_level_per_eV_per_atom": 0.33, "mean_states_per_eV_per_atom_in_ranges_from_the_fermi_level": {"−1.5 to 0 eV": 2.28, "−0.3 to 0 eV": 0.53, "0 to 0.3 eV": 0.35, "0 to 1.5 eV": 0.3}, "shares_at_the_fermi_level_percent": {"Pd 4d": 31, "Cu 3d": 21, "Ni 3d": 17, "the rest": 31}, "states_at_the_fermi_level_per_eV_per_atom_of_its_element": {"Ni 3d": 0.66, "Pd 4d": 0.21, "Cu 3d": 0.17}}, "structure": {"cell": {"a": 4.235, "b": 12.669, "c": 5.919}, "sites": [["Ni", "2a", 0, 0, 0], ["Pd", "4l", 0, 0.5, 0.2494], ["Pd", "8n", 0, 0.1654, 0.249], ["Cu", "2d", 0, 0, 0.5], ["Cu", "4i", 0, 0.3324, 0], ["Cu", "4j", 0, 0.3328, 0.5]], "relaxed_in": "r²SCAN", "starting_structure": "a calculated one from the Alexandria database"}, "ground_state": {"method": "r²SCAN", "program": "our DFT code", "energy_above_hull_meV_per_atom": 5, "magnetic_order": "ferromagnetic"}, "notes_on_the_results": {"notes": ["Within 1.5 eV of the Fermi level the density of states, per eV and atom and averaged over about 0.1 eV, is highest (4.39) at −1.40 eV. It stays above half of that from −1.73 to −1.02 eV, which reaches beyond those 1.5 eV. Within 1.5 eV of the Fermi level it is lowest (0.20) at +0.90 eV."]}, "run_times": {"this_property": ["Our DFT code, r²SCAN single point with density of states (12 atoms, 576 k-points, 24×24×24 k-mesh for the density of states, spin-polarised): 8.4 min on 16 vCPUs (Intel Xeon)."]}}